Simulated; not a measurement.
{"formula": "Sc2AsTe", "space_group": "R3m", "property": "orbital make-up of the electronic states", "method": {"name": "r²SCAN, with Löwdin's projections of the states", "program": "our DFT code", "known_error": "In our tests on 61 crystals, our DFT code and VASP agreed within 0.05 eV on a centre and 1 point on a share nine times in ten, but another choice of orbitals often changes a share by 10 to 60% of itself, and typically moves a centre by 0.1 eV, or by 0.3 for an early metal's d and 0.7 for a metal's p."}, "notes": ["Our DFT code projects the states on free atoms' orbitals, made orthogonal by Löwdin's method, and our own script averages over energy, so counts and shares are approximate.", "A shell's centre is the mean energy of the middle 80% of its filled states, over all its element's atoms, and its marks are the means around their 10% and 90% points. Its count includes its share of the bonds, so a formally empty shell has one too.", "Energies are from the Fermi level, and states are counted down to −17 eV. A shell may have gaps between its marks, so its centre is a mean and needn't be a level. Weight in a distant band can pull a mark far out, and the centre too.", "Densities of states are of both spins, and are converged to about 5%, except beside narrow peaks and in dips. Those at the Fermi level are averaged over about 0.1 eV, so beside a steep edge they take in its tail.", "The rest of the states lies in shells that aren't named, such as most elements' outer s, or in no orbital, as between the atoms. Most metals' empty p shells aren't projected on, so their neighbours' counts and shares take in part of that weight.", "The d shell of Sc is wide enough to take in part of the neighbours' states, so its weight in the filled states and at the Fermi level can be too high.", "These states are calculated without spin–orbit coupling, which would split Te 5p."], "caution": "The crystal's structure or ground state is in some doubt; see the notes after the results.", "values": {"filled_shells": {"Sc 3d": {"electrons_per_atom": 1.9, "centre_eV": -2.61, "lower_mark_eV": null, "upper_mark_eV": -0.2}, "As 4s": {"electrons_per_atom": 1.6, "centre_eV": -11.35, "lower_mark_eV": -11.9, "upper_mark_eV": -10.5}, "As 4p": {"electrons_per_atom": 4.1, "centre_eV": -3.3, "lower_mark_eV": -4.9, "upper_mark_eV": -2.1}, "Te 5s": {"electrons_per_atom": 1.7, "centre_eV": -12.08, "lower_mark_eV": -12.7, "upper_mark_eV": -10.6}, "Te 5p": {"electrons_per_atom": 4.7, "centre_eV": -3.7, "lower_mark_eV": -5.3, "upper_mark_eV": -2.0}}, "states_at_the_fermi_level_per_eV_per_atom": 0.58, "mean_states_per_eV_per_atom_in_ranges_from_the_fermi_level": {"−1.5 to 0 eV": 0.2, "−0.3 to 0 eV": 0.53, "0 to 0.3 eV": 0.59, "0 to 1.5 eV": 0.71}, "shares_at_the_fermi_level_percent": {"Sc 3d": 87, "Te 5p": 2, "As 4p": 2, "the rest": 9}, "states_at_the_fermi_level_per_eV_per_atom_of_its_element": {"Sc 3d": 1.01, "As 4s": 0.003, "As 4p": 0.042, "Te 5s": 0.003, "Te 5p": 0.044}}, "structure": {"cell": {"a": 3.932, "c": 20.615}, "sites": [["Sc", "3a", 0, 0, 0], ["Sc", "3a", 0, 0, 0.1909], ["As", "3a", 0, 0, 0.5928], ["Te", "3a", 0, 0, 0.763]], "relaxed_in": "r²SCAN", "starting_structure": "a calculated one from the Alexandria database"}, "ground_state": {"method": "r²SCAN", "program": "our DFT code", "energy_above_hull_meV_per_atom": 82, "magnetic_order": "none"}, "notes_on_the_results": {"notes": ["Part of Sc 3d lies far down, among the s bands, which pull its lower mark down to −7.3 eV, so that isn't given as a value.", "Within 1.5 eV of the Fermi level the density of states, per eV and atom and averaged over about 0.1 eV, is highest (1.49) at +1.35 eV. Within 1.5 eV of the Fermi level it is lowest (0.004) at −0.90 eV.", "The remaining notes are on the crystal's structure and ground state.", "The crystal lies 82 meV per atom above another structure of this formula, one built by analogy with a form of Sc₂AsSe, in space group P6_3/mmc."]}, "run_times": {"this_property": ["Our DFT code, r²SCAN single point with density of states (4 atoms, 11×11×11 k-mesh, 20×20×20 k-mesh for the density of states): 28 s on 16 vCPUs (AMD EPYC)."]}}